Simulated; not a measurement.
{"formula": "Y2Ti2Fe15", "space_group": "R-3m", "property": "relaxed structure and formation energy", "method": {"name": "r²SCAN", "program": "dft", "known_error": "On magnetic metals in our tests, it missed measured formation enthalpies by 0.08 eV per atom and volumes by 2% on average. Its competing phases and elements may have used any of our builds. Put on one zero, their energies agreed within 0.13 meV per atom in nine of ten, but about one magnetic run in fifty ended in another state."}, "notes": ["A learned potential took the relaxation's first steps, and DFT finished it. No distortion of lower symmetry was looked for, except any that an order of spins or orbitals brings, so the crystal may be unstable against one.", "The hull is built from a list of measured and predicted phases of these elements, in the same method. Most of those were relaxed by a learned potential and then loosely by DFT, which in a few left the potential's cell as it was.", "In our tests the cohesive energies of 22 transition metals missed by 0.4 eV per atom on average, and a compound carries its elements' errors in proportion.", "The states at the Fermi level are averaged over about 0.1 eV.", "A label such as Fe1 counts that element's sites, in the structure's order.", "The formation energy is relative to hcp Y (ferromagnetic in r²SCAN, unlike the real metal; the moments lower that metal by about 40 meV per Y atom), ω-Ti (lower in r²SCAN than its usual form) and ferromagnetic bcc Fe.", "Our list of phases has no other structure of this formula, so none was compared.", "r²SCAN puts the magnetic metals Cr, Fe and Co too low in energy beside many of their compounds, so one that has been made can seem unstable, most of all where that element is among its competing phases. In our tests, the formation energies of CoSb, Co₂P, Zr₂Co, HfCo₂, FeGe, FeSi and Cr₃Si lay about 0.1 to 0.2 eV per atom above measured ones, but those of Pt's alloys with Cr or Fe (CrPt₃, FePt, FePt₃ and Fe₃Pt) lay about as far below.", "r²SCAN can give a metal moments that are too large, or that the real one lacks, and can choose the wrong order."], "structure": {"cell": {"a": 8.616, "c": 12.552}, "sites": [["Y", "6c", 0, 0, 0.3491], ["Ti", "6c", 0, 0, 0.1027], ["Fe", "9d", 0.5, 0, 0.5], ["Fe", "18f", 0.2986, 0, 0], ["Fe", "18h", 0.1656, 0.8344, 0.4906]], "relaxed_in": "r²SCAN", "before_relaxation": {"source": "a calculated one from the Alexandria database", "space_group": "R-3m", "cell": {"a": 8.48, "c": 12.547}, "sites": [["Y", "6c", 0, 0, 0.3494], ["Ti", "6c", 0, 0, 0.1026], ["Fe", "9d", 0.5, 0, 0.5], ["Fe", "18f", 0.3004, 0, 0], ["Fe", "18h", 0.1659, 0.8341, 0.4914]]}}, "values": {"formation_energy_eV_per_atom": -0.05, "energy_above_hull_meV_per_atom": 27, "cohesive_energy_eV_per_atom": 4.66, "band_gap_eV": 0.0, "states_at_fermi_level_per_eV_per_atom": 0.47, "unenhanced_sommerfeld_coefficient_mJ_per_K2_per_mol_of_atoms": 1.11, "density_g_per_cm3": 6.86, "volume_Å3_per_atom": 14.16, "magnetic_order": "ferrimagnetic", "kind_of_order_is_decided_in_this_method": true, "net_moment_μB_per_formula_unit": 33.51, "dimensions_of_bonding": 3, "is_polar": false, "nearest_neighbours_Å": {"Fe–Fe": 2.47, "Ti–Ti": 2.58, "Y–Fe": 3.04}, "neighbours": {"Y": "18 Fe at 3.04 to 3.38 Å and 1 Ti at 3.09 Å", "Ti": "1 Ti at 2.58 Å, 12 Fe (3 at 2.61, 3 at 2.67 and 6 at 2.88 Å) and 1 Y at 3.09 Å", "Fe1": "8 Fe (4 at 2.47 and 4 at 2.50 Å), 2 Ti at 2.61 Å and 2 Y at 3.38 Å [icosahedron]", "Fe2": "8 Fe (2 at 2.47, 4 at 2.57 and 2 at 2.63 Å), 2 Ti at 2.88 Å and 2 Y at 3.04 Å", "Fe3": "8 Fe at 2.48 to 2.63 Å, 1 Ti at 2.67 Å and 3 Y (1 at 3.04, 1 at 3.19 and 1 at 3.31 Å) [distorted icosahedron]"}, "shortest_distances_of_other_pairs_Å": {"Y–Y": 3.79}, "lowest_mixture_of_other_formulas": [{"formula": "Y6Fe23", "space_group": "Fm-3m", "share_of_atoms": 0.509, "formation_energy_eV_per_atom": -0.017, "structure_is_from": "the Materials Project"}, {"formula": "TiFe2", "space_group": "Fd-3m", "share_of_atoms": 0.316, "formation_energy_eV_per_atom": -0.218, "structure_is_by_analogy": true}, {"formula": "Fe", "share_of_atoms": 0.175}], "energy_above_that_mixture_meV_per_atom": 27}, "notes_on_the_results": {"notes": ["The TiFe₂ in the mixture lies 7 meV per atom below a measured form, which is in space group P6_3/mmc (COD 1539904)."]}, "run_times": {"relaxation_and_ground_state": ["The learned potential PET-OMat, first guess at the structure, which DFT may not use (19 atoms): 11 s on 4 vCPUs (AMD EPYC).", "r²SCAN single point, 2 runs (19 atoms, spin-polarised): 77 s (50 k-points) and 1.7 min (112 k-points, light settings) on 4 vCPUs (Intel Xeon).", "r²SCAN relaxation, 2 runs (19 atoms, 175 k-points, spin-polarised): 19 s (6 steps) and 41 s (7 steps) on 16 vCPUs (AMD EPYC).", "r²SCAN single point, 16 runs (19 atoms, 112 k-points, light settings): from 25 s to 1.8 min (spin-polarised) on 4 vCPUs (Intel Xeon), summing to 20 min.", "r²SCAN single point, 70 runs (spin-polarised): from 7 s (19 atoms, 128 k-points, light settings) to 3.1 min (19 atoms, 112 k-points, light settings) on 16 vCPUs, summing to 52 min.", "r²SCAN single point with band energies (19 atoms, 400 k-points, bands at 98 k-points, spin-polarised): 33 s on 16 vCPUs (AMD EPYC).", "Together these used 16 vCPU-hours."]}}